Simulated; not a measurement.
{"material": "amorphous Al₇₆Hf₁₇Si₇ oxynitride with 8% N", "family": "amorphous high-κ oxides", "design": {"base": "Al", "second": "Si", "second_percent": 7, "third": "Hf", "third_percent": 17, "fourth": null, "fourth_percent": 0, "nitrogen": 8}, "nominal_atomic_percent": {"Al": 29.71, "Hf": 6.65, "N": 4.87, "O": 56.03, "Si": 2.74}, "method": "One cell of this glass, which learned potentials quenched from the melt and DFT then relaxed. One cell's values scatter about the glass's. Springs kept the hot anions from pairing. So fast a quench leaves more disorder than a real glass has, and the composition may really crystallise or unmix. VASP then calculated the cells in r²SCAN+rVV10 at one k-point, without spin. A cell counts as relaxed if no force is over 0.15 eV/Å. A learned potential proposes how the ions follow a strain or a field, and directions in which it slides are pinned. That can leave one cell's modulus a fifth too high. The moduli are Voigt's averages, an upper bound. Neighbours are counted within 1.32 times the cation's usual distance to its three nearest anions, and their means are over the cations. The mean bond length averages each kind of bond's median. The formation energy is from the elements' crystals and molecules, whose runs had their own cutoff and k-meshes, with no correction. The electrons' responses are plain r²SCAN's. The spectrum is of independent electrons on a finer mesh, with the empty bands raised by HSE06's shift. Tauc's line is fitted where α is 30,000 to 200,000 per cm, and no gap is given where it ends well below the cells' lowest transitions. The index is at 633 nm, from ε∞ in a finite field, with that spectrum's dispersion.", "check_against_measurements": {"summary": "Against measurements on dense films and bulk glasses of oxides and oxynitrides, this method's mean error, and its root-mean-square error in a change, were: density 1% low and 5% (45 cases); Young's modulus 18% low and 21% (29 cases); index 1% high and 3% (34 cases); dielectric constant κ 3% low and 37% (76 cases); Tauc gap 13% low and 23% (31 cases, and 1 with no value). Over amorphous materials of all sorts, they were 1% high and 2% for 50 bond lengths, and 1% high and 13% for 53 coordination numbers. No formation energy or thermal conductivity was compared.", "properties": {"density": {"bar": "met", "least_change_taken_as_resolved": "12%"}, "Young's modulus": {"bar": "missed, with an error in a change of 21% (23% among films), against a bar of 11% and 64% for predicting no change", "least_change_taken_as_resolved": "26%"}, "refractive index": {"bar": "missed, with an error in a change of 4.1% among films, against a bar of 3.5% and 19% for predicting no change", "least_change_taken_as_resolved": "7%"}, "dielectric constant κ": {"bar": "missed, with an error in a change of 37% (45% among films), against a bar of 15% and 90% for predicting no change", "least_change_taken_as_resolved": "57%"}, "Tauc gap": {"bar": "missed, with an error in a change of 23%, against a bar of 9% and 39% for predicting no change", "least_change_taken_as_resolved": "26%"}, "mean bond length": {"bar": "missed, with an error in a change of 2.7% among films, against a bar of 2% and 22% for predicting no change", "least_change_taken_as_resolved": "4%"}, "mean coordination number": {"bar": "missed, with an error in a change of 13% (15% among films), against a bar of 10% and 69% for predicting no change", "least_change_taken_as_resolved": "17%"}}}, "atoms_in_the_cell": {"Al": 29, "Hf": 7, "N": 5, "O": 54, "Si": 2}, "density_g_per_cm3": 4.858, "youngs_modulus_gpa": 180.998, "mean_coordination": 4.842, "mean_bond_length_angstrom": 1.886, "formation_energy_ev_per_atom": -3.132, "static_dielectric_constant": 13.799, "refractive_index": 1.84, "tauc_gap_ev": 5.478, "bulk_modulus_gpa": 132.968, "shear_modulus_gpa": 71.084, "electronic_dielectric_constant": 3.317, "hse06_gap_between_levels_at_gamma_ev": 5.401, "failures": [], "structure_from_the_learned_potential": {"cubic_cell_side_angstrom": 10.116, "positions_angstrom": {"Al": [[6.269, 3.974, 6.977], [8.756, 4.677, 7.557], [6.306, 3.784, 1.568], [2.551, 8.08, 4.574], [3.039, 6.427, 7.457], [8.501, 2.711, 9.514], [0.931, 5.093, 5.812], [6.549, 0.315, 8.966], [7.26, 4.435, 4.494], [7.88, 6.428, 2.818], [0.499, 1.517, 7.94], [9.09, 3.885, 2.21], [1.099, 4.492, 8.747], [9.006, 6.196, 0.093], [5.008, 8.112, 2.237], [9.968, 1.12, 2.72], [3.525, 2.313, 7.186], [2.322, 2.928, 4.023], [8.521, 9.76, 6.769], [7.242, 7.044, 5.868], [0.363, 7.349, 7.916], [2.825, 7.404, 0.212], [9.92, 7.891, 4.758], [2.425, 5.435, 2.868], [4.221, 4.415, 9.25], [9.374, 2.325, 5.167], [2.052, 0.491, 5.249], [0.385, 7.067, 2.088], [2.909, 10.109, 2.276]], "Hf": [[5.14, 1.889, 4.688], [5.329, 9.294, 6.349], [2.807, 9.852, 8.821], [1.955, 2.514, 0.703], [7.643, 9.465, 3.459], [5.968, 7.389, 9.246], [9.182, 9.538, 10.045]], "N": [[0.241, 2.927, 9.105], [8.273, 8.598, 5.372], [9.305, 5.639, 1.833], [9.845, 5.72, 8.644], [2.15, 7.659, 8.496]], "O": [[5.531, 9.854, 1.993], [4.706, 1.166, 6.524], [1.641, 4.592, 4.32], [1.078, 9.184, 4.806], [6.018, 0.081, 4.578], [4.798, 9.404, 8.509], [8.276, 1.028, 9.22], [9.439, 1.194, 6.638], [7.171, 8.95, 9.789], [5.755, 2.31, 2.549], [1.293, 0.511, 1.978], [9.214, 7.944, 3.08], [8.756, 0.973, 4.056], [9.335, 8.692, 7.981], [0.165, 2.667, 1.819], [7.375, 5.443, 6.807], [3.484, 8.61, 3.102], [2.508, 4.27, 9.783], [7.915, 3.345, 0.943], [8.046, 6.065, 4.56], [9.772, 3.918, 6.271], [8.741, 0.105, 1.777], [6.323, 7.714, 7.289], [4.052, 6.044, 3.311], [6.778, 4.901, 2.814], [9.928, 7.735, 0.46], [4.401, 6.04, 8.496], [3.308, 6.645, 5.687], [7.605, 3.487, 8.199], [3.309, 9.231, 5.813], [2.026, 4.93, 7.253], [2.809, 9.167, 0.555], [5.611, 7.497, 4.975], [3.628, 1.359, 1.333], [4.577, 7.355, 0.685], [1.349, 6.988, 3.672], [5.086, 4.222, 0.535], [6.754, 2.959, 5.506], [3.044, 1.799, 8.964], [3.498, 3.003, 5.4], [1.96, 6.398, 1.369], [5.488, 4.936, 5.314], [2.601, 3.631, 2.346], [0.798, 0.253, 9.18], [0.384, 6.793, 6.143], [3.208, 1.083, 3.873], [8.733, 3.527, 3.91], [6.922, 0.183, 7.247], [0.919, 1.887, 4.464], [6.704, 7.729, 2.576], [7.312, 6.189, 9.886], [5.873, 1.477, 10.082], [4.731, 3.555, 7.778], [1.98, 1.241, 6.887]], "Si": [[5.248, 1.209, 1.396], [4.65, 6.189, 4.797]]}}, "structure_relaxed_by_dft": {"cubic_cell_side_angstrom": 10.108, "positions_angstrom": {"Al": [[6.263, 3.971, 6.975], [8.748, 4.678, 7.55], [6.298, 3.781, 1.578], [2.545, 8.075, 4.577], [3.048, 6.417, 7.441], [8.488, 2.711, 9.514], [0.929, 5.092, 5.803], [6.547, 0.306, 8.964], [7.262, 4.439, 4.505], [7.876, 6.425, 2.812], [0.503, 1.522, 7.94], [9.076, 3.877, 2.219], [1.103, 4.484, 8.735], [8.998, 6.188, 0.095], [4.997, 8.091, 2.241], [9.961, 1.122, 2.736], [3.527, 2.313, 7.18], [2.317, 2.926, 4.01], [8.519, 9.757, 6.768], [7.245, 7.045, 5.859], [0.364, 7.35, 7.91], [2.821, 7.4, 0.207], [9.91, 7.884, 4.752], [2.418, 5.429, 2.86], [4.22, 4.413, 9.248], [9.363, 2.324, 5.173], [2.053, 0.495, 5.24], [0.381, 7.066, 2.088], [2.9, 10.086, 2.255]], "Hf": [[5.131, 1.892, 4.679], [5.335, 9.286, 6.333], [2.814, 9.842, 8.79], [1.945, 2.509, 0.702], [7.639, 9.461, 3.448], [5.968, 7.391, 9.24], [9.194, 9.546, 10.048]], "N": [[0.237, 2.928, 9.109], [8.263, 8.596, 5.372], [9.306, 5.631, 1.835], [9.842, 5.719, 8.636], [2.154, 7.652, 8.484]], "O": [[5.51, 9.839, 1.986], [4.698, 1.16, 6.516], [1.64, 4.589, 4.315], [1.072, 9.181, 4.807], [6.012, 0.083, 4.569], [4.812, 9.392, 8.517], [8.275, 1.028, 9.212], [9.436, 1.197, 6.638], [7.185, 8.939, 9.781], [5.734, 2.304, 2.549], [1.276, 0.491, 1.975], [9.202, 7.943, 3.074], [8.744, 0.974, 4.067], [9.343, 8.7, 7.976], [0.165, 2.665, 1.829], [7.374, 5.439, 6.789], [3.477, 8.602, 3.103], [2.508, 4.266, 9.773], [7.902, 3.331, 0.956], [8.046, 6.072, 4.552], [9.768, 3.913, 6.271], [8.724, 0.119, 1.783], [6.319, 7.702, 7.281], [4.05, 6.037, 3.299], [6.783, 4.891, 2.821], [9.913, 7.73, 0.459], [4.405, 6.034, 8.485], [3.306, 6.643, 5.675], [7.598, 3.491, 8.199], [3.301, 9.223, 5.823], [2.025, 4.926, 7.242], [2.808, 9.162, 0.545], [5.608, 7.493, 4.964], [3.611, 1.357, 1.321], [4.569, 7.348, 0.682], [1.345, 6.988, 3.669], [5.079, 4.218, 0.544], [6.752, 2.952, 5.507], [3.037, 1.798, 8.95], [3.491, 2.999, 5.392], [1.957, 6.4, 1.369], [5.486, 4.926, 5.311], [2.603, 3.629, 2.337], [0.813, 0.262, 9.18], [0.38, 6.788, 6.136], [3.201, 1.081, 3.86], [8.729, 3.525, 3.92], [6.918, 0.178, 7.246], [0.914, 1.886, 4.457], [6.696, 7.719, 2.572], [7.307, 6.174, 9.877], [5.868, 1.475, 10.071], [4.729, 3.55, 7.776], [1.978, 1.238, 6.88]], "Si": [[5.232, 1.205, 1.388], [4.651, 6.181, 4.786]]}}, "run_times": ["melt and quench on the learned potential PET-MAD-S 1.6 (with VASP's single points, to correct its pressure), 6 runs (97 to 105 atoms): 3,101 to 8,051 s each on 4 vCPUs (AMD EPYC, Intel Xeon).", "r²SCAN+rVV10 relaxation in VASP, 6 runs (97 to 105 atoms): 232 to 322 s each on 16 vCPUs (AMD EPYC, Intel Xeon).", "r²SCAN response to a field in VASP, 4 runs (97 to 105 atoms): 592 to 923 s each on 16 vCPUs (AMD EPYC, Intel Xeon).", "r²SCAN+rVV10 force constants in VASP, 4 runs (97 to 105 atoms): 379 to 662 s each on 16 vCPUs (AMD EPYC, Intel Xeon).", "r²SCAN+rVV10 elastic constants in VASP, 6 runs (97 to 105 atoms): 525 to 1,143 s each on 16 vCPUs (AMD EPYC, Intel Xeon).", "HSE06 levels in VASP, 4 runs (97 to 105 atoms): 107 to 154 s each on 16 vCPUs (AMD EPYC, Intel Xeon).", "r²SCAN optical spectrum in VASP, 4 runs (97 to 105 atoms): 232 to 688 s each on 16 vCPUs (AMD EPYC, Intel Xeon)."]}